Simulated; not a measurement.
{"formula": "HfNbCAs", "space_group": "P6_3mc", "property": "optical response and colour of a metal", "method": {"name": "r²SCAN", "program": "dft", "known_error": "In our tests on 21 metals, its reflectance near 633 nm missed the measured one by 4 percentage points in the median, but by 19 to 28 in copper, TiN and AuAl₂, and in an earlier test by 38 in VN."}, "notes": ["The spectrum is that of independent particles, without local fields or spin–orbit coupling. The free electrons' damping isn't calculated, but taken as 0.1 eV. The transitions between bands are smeared by 0.1 eV, and their lifetimes, which would smooth peaks and dips, are left out.", "A reflectance is a flat surface's at normal incidence, and the colour is that of its mirror reflection in daylight. They and ε are means over polarisations. The film is free-standing and has that mean ε, and the sunlight is AM1.5G. The sphere is far smaller than the wavelength, and a value for a range is a mean over photon energy. The dip is the lowest clear local minimum from 390 to 750 nm, and its place is only rough.", "The lowest plasmon is taken as the first energy at which ε₁ rises through zero with an ε₂ under 2, or under 5 if that zero is sharp. The strongest peak of energy loss can lie far higher. Over 8 eV ε₁ often grazes zero, so the plasmon can be many eV wide, and another zero could have counted. Its energy hasn't been tested against measurement."], "structure": {"cell": {"a": 3.372, "c": 12.177}, "sites": [["Hf", "2b", "1/3", "2/3", 0], ["Nb", "2b", "1/3", "2/3", 0.3054], ["C", "2a", 0, 0, 0.4019], ["As", "2b", "1/3", "2/3", 0.6586]], "relaxed_in": "r²SCAN", "starting_structure": "a calculated one from the Open Quantum Materials Database"}, "values": {"unscreened_plasma_energy_of_free_electrons_eV": 2.76, "least_unscreened_plasma_energy_over_polarisations_eV": 2.57, "polarisation_of_plasmon_and_onset": "across c", "lowest_plasmon_eV": 20.92, "interband_onset_eV": null, "reflectance_percent": {"450 nm": 42, "550 nm": 46, "633 nm": 51, "650 nm": 53}, "permittivity_at_633_nm": {"ε1": 0.42, "ε2": 18}, "dip_in_reflectance": {"wavelength_nm": 480, "reflectance_percent": 42}, "interband_ε2": {"0.5 eV": 56, "0.75 eV": 44, "1 eV": 37, "1.25 eV": 32, "1.5 eV": 28, "2 eV": 17, "3 eV": 14, "5 eV": 11}, "colour_CIELAB": {"L*": 74, "a*": 3, "b*": 5, "C*": 6}, "sunlight_absorbed_by_an_opaque_piece_percent": 46, "daylight_through_a_10_nm_film_percent": 29, "width_of_hyperbolic_range_eV": 0.0, "absorption_of_a_small_sphere_in_water_um2_per_um3": {"400 to 700 nm": 14, "700 to 1350 nm": 4.7}, "mean_interband_ε2_from_800_to_2500_nm": 38}, "ground_state": {"method": "r²SCAN", "program": "dft", "energy_above_hull_meV_per_atom": 0, "magnetic_order": "none"}, "notes_on_the_results": {"notes": ["The free electrons' plasma energy is 2.76 eV (2.9 across c and 2.6 along c). The plasmon is given for light polarised across c, where the crystal conducts best. That polarisation's ε₁ first rises through zero at 0.59 eV, but with an ε₂ of 54 that is too damped to count as a plasmon. The lowest zero that is sharp, or has little loss, is the plasmon at 20.92 eV.", "For light polarised across c, the ε₂ of the transitions between bands is already over 1 at 0.3 eV, the lowest energy that is looked at, so no onset is given. A clear window, in which it stays under 1 just above the plasmon, is looked for only where the plasmon lies under 5 eV.", "At 633 nm, by axis, ε is −0.16 + 17i across c and 1.6 + 20i along c.", "The absorption of a small sphere of it in water has no strong, clear peak between 0.5 and 5 eV, but rises to 45 μm² per μm³ by 5 eV. The sphere's plasmon needs ε₁ near −3.5 and a small ε₂.", "From 4.34 eV to 5.40 eV, ε₁ is negative for one polarisation and positive for another, and that is the widest of several such stretches. But to count as hyperbolic it has to be larger in size than ε₂ in both, and no such range is 0.05 eV wide. Within that stretch it comes nearest at 4.65 eV, where ε is 0.49 + 12i across c and −0.48 + 13i along c."]}, "run_times": {"this_property": ["r²SCAN single point with independent-particle optics (8 atoms, 676 k-points, 116 bands, k·p interpolation between the k-points): 92 s on 4 vCPUs (AMD EPYC)."]}}